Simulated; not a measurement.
{"material": "amorphous Ga₀.₆Al₀.₄O₁.₀₉N₀.₂₇ on Si", "family": "amorphous insulators on silicon, germanium and other cubic channels", "design": {"channel": "Si", "host": "Ga", "guest": "Al", "share": 0.4, "nitrogen": 0.2}, "what": "one periodic stack of amorphous Ga₀.₆Al₀.₄O₁.₀₉N₀.₂₇ and Si(001), with two interfaces", "formula": "Al24Ga36N20O76Si88", "method": "A stack is periodic, with two abrupt interfaces on Si(001), and has no native oxide, interlayer, hydrogen or fixed charge. The insulator has just enough extra anions to take the electrons of the faces' cut bonds. The insulator was melted and quenched between the faces by the learned potential PET-MAD, with every mass set to 25 u, under restraints that keep the channel whole, its back bonds free of anions, the anions apart and the film unpolarised. Then r²SCAN relaxed it for up to about eight steps at one k-point, with the channel's inner planes held, and lined up the two sides by the potentials at their atoms. The insulator's edges are medians over 6 cells of the glass alone, which PET-MAD quenched and r²SCAN relaxed. They are from PBE0 with 1/ε∞ of exact exchange, in one snapshot of PET-MAD's zero-point and 300 K vibrations. The channel's edges are HSE06's at r²SCAN's lattice, with the valence edge raised as spin–orbit coupling raises r²SCAN's. The code is our DFT code, but for the channel's lattice and spin–orbit shift and the glass's ε∞, which are VASP's.", "check_against_measurements": {"summary": "This method failed its check, against internal photoemission from one group on 12 channels and photoemission from seven groups on silicon. Between channels, a change in the insulator's conduction edge over the channel's valence edge was 0.68 eV off (root mean square), where 0.5 was allowed and predicting no change gives 0.70. A change of insulator was 0.69 eV off for electrons, against 0.64, and 0.87 for holes, against 0.92. Without silica, both were about twice as far off as predicting no change. Against internal photoemission, the conduction edges of insulators other than silica lay 0.5 eV too low on silicon, on average, and 0.5 eV too high on germanium. Barriers for holes were 0.7 eV too high on average, and Al₂O₃'s and HfO₂'s on silicon 0.9 to 2.3 eV too high. Nine of the alloy channels weren't compared, SiGe among them. The channel's gap, which the barrier for electrons subtracts, is unchecked, as are the density, the permittivity and the bonds.", "properties": {}}, "caveats": ["The potential feels no long-range field, and it sets where the ions near the interface end up, and so the interface's dipole. Melting eight pairs again in r²SCAN moved their mean barriers by up to 0.7 eV, and the standard errors leave that out.", "A stack has a gap if r²SCAN gives it over 0.3 eV at its one k-point. The others are averaged in, and the mean is unsound if they are the majority.", "By our own rule, a cell is partly crystallised if its cations' strongest Bragg peak is over half a perfect crystal's. Glassy ones have 0.15 to 0.4 of it, and some lie between.", "The hybrid's gaps of these glasses can miss those of real films by about 2 eV either way. Silica's is 9.9 eV against a measured 8.9 (Afanas'ev and Stesmans, 2000)."], "this_stack": {"electron_barrier_ev": null, "hole_barrier_ev": null, "r2scan_gap_at_one_k_point_ev": 0.048}, "mean_of_all_stacks": {"electron_barrier_ev": null, "hole_barrier_ev": null, "percent_with_a_gap": 10.0}, "partly_crystallised": false, "strongest_bragg_peak_of_the_cations": 0.198, "mean_atom_of_the_channel_faces": {"bonds_to_insulator_anions": 2.0, "bonds_to_insulator_cations": 0.062, "bonds_along_the_face": 0.0, "share_with_under_four_bonds": 0.0}, "largest_force_left_ev_angstrom": 0.071, "quench_ps": 14.1, "structure_from_learned_potential": {"lattice_angstrom": [[10.88, 0.0, 0.0], [0.0, 10.88, 0.0], [0.0, 0.0, 33.328]], "sites_fractional": [["Si", 0.0342, 0.0202, 0.4087], ["Si", 0.2499, 0.2209, 0.4122], ["Si", 0.9886, 0.4702, 0.4102], ["Si", 0.2764, 0.768, 0.4075], ["Si", 0.4844, 0.9731, 0.4058], ["Si", 0.7723, 0.2736, 0.4106], ["Si", 0.5348, 0.5201, 0.4118], ["Si", 0.733, 0.7323, 0.4107], ["Si", 0.1328, 0.3639, 0.3701], ["Si", 0.382, 0.1221, 0.3663], ["Si", 0.129, 0.8721, 0.3671], ["Si", 0.3832, 0.6196, 0.3694], ["Si", 0.6333, 0.3785, 0.368], ["Si", 0.879, 0.125, 0.3708], ["Si", 0.6272, 0.8658, 0.3661], ["Si", 0.8791, 0.621, 0.3705], ["Si", 0.0019, 0.2484, 0.3276], ["Si", 0.2513, 0.001, 0.3261], ["Si", 0.999, 0.748, 0.3279], ["Si", 0.2512, 0.4975, 0.3288], ["Si", 0.5042, 0.2532, 0.3274], ["Si", 0.7524, 1.0, 0.3284], ["Si", 0.4986, 0.7467, 0.3259], ["Si", 0.7541, 0.5034, 0.3267], ["Si", 0.125, 0.125, 0.2856], ["Si", 0.375, 0.375, 0.2856], ["Si", 0.125, 0.625, 0.2856], ["Si", 0.375, 0.875, 0.2856], ["Si", 0.625, 0.125, 0.2856], ["Si", 0.875, 0.375, 0.2856], ["Si", 0.625, 0.625, 0.2856], ["Si", 0.875, 0.875, 0.2856], ["Si", 0.0, 0.0, 0.2448], ["Si", 0.25, 0.25, 0.2448], ["Si", 0.0, 0.5, 0.2448], ["Si", 0.25, 0.75, 0.2448], ["Si", 0.5, 0.0, 0.2448], ["Si", 0.75, 0.25, 0.2448], ["Si", 0.5, 0.5, 0.2448], ["Si", 0.75, 0.75, 0.2448], ["Si", 0.125, 0.375, 0.204], ["Si", 0.375, 0.125, 0.204], ["Si", 0.125, 0.875, 0.204], ["Si", 0.375, 0.625, 0.204], ["Si", 0.625, 0.375, 0.204], ["Si", 0.875, 0.125, 0.204], ["Si", 0.625, 0.875, 0.204], ["Si", 0.875, 0.625, 0.204], ["Si", 0.0, 0.25, 0.1632], ["Si", 0.25, 0.0, 0.1632], ["Si", 0.0, 0.75, 0.1632], ["Si", 0.25, 0.5, 0.1632], ["Si", 0.5, 0.25, 0.1632], ["Si", 0.75, 0.0, 0.1632], ["Si", 0.5, 0.75, 0.1632], ["Si", 0.75, 0.5, 0.1632], ["Si", 0.125, 0.125, 0.1224], ["Si", 0.375, 0.375, 0.1224], ["Si", 0.125, 0.625, 0.1224], ["Si", 0.375, 0.875, 0.1224], ["Si", 0.625, 0.125, 0.1224], ["Si", 0.875, 0.375, 0.1224], ["Si", 0.625, 0.625, 0.1224], ["Si", 0.875, 0.875, 0.1224], ["Si", 0.9973, 0.0021, 0.0819], ["Si", 0.251, 0.2527, 0.0804], ["Si", 0.9992, 0.4999, 0.0799], ["Si", 0.254, 0.7501, 0.0833], ["Si", 0.498, 0.9994, 0.0788], ["Si", 0.7465, 0.2556, 0.0824], ["Si", 0.4994, 0.4987, 0.0807], ["Si", 0.7494, 0.7553, 0.0805], ["Si", 0.1273, 0.3761, 0.0381], ["Si", 0.3716, 0.128, 0.0375], ["Si", 0.1324, 0.8792, 0.0449], ["Si", 0.3799, 0.6326, 0.0415], ["Si", 0.628, 0.3777, 0.0387], ["Si", 0.8734, 0.1347, 0.0429], ["Si", 0.6298, 0.8799, 0.0365], ["Si", 0.8826, 0.6388, 0.04], ["Si", 0.0216, 0.2222, 0.9992], ["Si", 0.2248, 0.0145, 0.9989], ["Si", 0.0317, 0.7505, 0.9995], ["Si", 0.2308, 0.5337, 0.0011], ["Si", 0.5231, 0.2293, 0.9974], ["Si", 0.7407, 0.0323, 0.9986], ["Si", 0.5295, 0.7268, 0.9962], ["Si", 0.7459, 0.5245, 0.0011], ["Ga", 0.866, 0.6135, 0.6766], ["O", 0.0587, 0.518, 0.4494], ["O", 0.9906, 0.7224, 0.4954], ["O", 0.6736, 0.2309, 0.659], ["Al", 0.524, 0.8814, 0.6878], ["Ga", 0.7359, 0.0701, 0.7878], ["O", 0.4627, 0.0311, 0.7019], ["O", 0.5471, 0.3276, 0.5899], ["O", 0.4875, 0.2102, 0.8722], ["O", 0.1739, 0.3442, 0.8073], ["O", 0.372, 0.9166, 0.7792], ["N", 0.3012, 0.4907, 0.9593], ["Al", 0.334, 0.3584, 0.9299], ["N", 0.0954, 0.0915, 0.9848], ["O", 0.7969, 0.6451, 0.7628], ["O", 0.5208, 0.1914, 0.5106], ["O", 0.8918, 0.5985, 0.5712], ["N", 0.7059, 0.483, 0.8293], ["Ga", 0.6022, 0.9978, 0.6135], ["O", 0.4868, 0.7253, 0.5102], ["O", 0.6306, 0.8846, 0.5736], ["Al", 0.7906, 0.9668, 0.6933], ["O", 0.2034, 0.0574, 0.6548], ["O", 0.6575, 0.9508, 0.6638], ["Ga", 0.3652, 0.857, 0.9235], ["O", 0.3531, 0.2813, 0.6665], ["Al", 0.2318, 0.7891, 0.6027], ["N", 0.6345, 0.6273, 0.4327], ["N", 0.1784, 0.8152, 0.8274], ["O", 0.775, 0.9161, 0.8016], ["Al", 0.1191, 0.2297, 0.5614], ["Ga", 0.7913, 0.3375, 0.8504], ["O", 0.4721, 0.5044, 0.6743], ["O", 0.0001, 0.7144, 0.6847], ["Ga", 0.8659, 0.8096, 0.7722], ["O", 0.4857, 0.7833, 0.6487], ["Ga", 0.0571, 0.3933, 0.6774], ["Ga", 0.7246, 0.5477, 0.5616], ["N", 0.2358, 0.2478, 0.9055], ["N", 0.0856, 0.3906, 0.5704], ["N", 0.9609, 0.3506, 0.8793], ["O", 0.273, 0.1837, 0.573], ["Ga", 0.2941, 0.0505, 0.6078], ["O", 0.946, 0.4471, 0.8025], ["Al", 0.9454, 0.4568, 0.5919], ["O", 0.7008, 0.6305, 0.6816], ["Ga", 0.3764, 0.7472, 0.765], ["Al", 0.3436, 0.4403, 0.6478], ["O", 0.5389, 0.0269, 0.4463], ["O", 0.0835, 0.952, 0.7291], ["Ga", 0.2322, 0.1847, 0.6921], ["Al", 0.0664, 0.2229, 0.9076], ["Al", 0.8955, 0.7207, 0.5366], ["O", 0.3598, 0.784, 0.5708], ["Ga", 0.4023, 0.5996, 0.9297], ["O", 0.2019, 0.7867, 0.6547], ["N", 0.476, 0.7478, 0.9493], ["Ga", 0.877, 0.8968, 0.4827], ["Ga", 0.2064, 0.5135, 0.5639], ["O", 0.2274, 0.7222, 0.4511], ["Ga", 0.1621, 0.0323, 0.4788], ["Al", 0.4885, 0.4427, 0.7253], ["O", 0.3846, 0.3759, 0.5337], ["O", 0.8167, 0.4729, 0.9625], ["O", 0.0258, 0.195, 0.769], ["Al", 0.4899, 0.4659, 0.5653], ["Al", 0.5585, 0.3191, 0.9059], ["O", 0.9755, 0.2761, 0.9542], ["Ga", 0.2896, 0.9388, 0.83], ["Ga", 0.5565, 0.2327, 0.8188], ["O", 0.5872, 0.5444, 0.7517], ["O", 0.0886, 0.1116, 0.5231], ["O", 0.7189, 0.3224, 0.9053], ["Ga", 0.3176, 0.7668, 0.5115], ["Ga", 0.7213, 0.2542, 0.7171], ["O", 0.8801, 0.3724, 0.4233], ["O", 0.8197, 0.0008, 0.9599], ["O", 0.0029, 0.9659, 0.455], ["O", 0.6335, 0.6177, 0.9897], ["O", 0.1838, 0.5316, 0.843], ["Al", 0.0407, 0.0961, 0.6456], ["N", 0.2015, 0.499, 0.6689], ["Ga", 0.7007, 0.2667, 0.6046], ["Ga", 0.3089, 0.4583, 0.8036], ["O", 0.7901, 0.8198, 0.4445], ["N", 0.9132, 0.8952, 0.5445], ["Ga", 0.2641, 0.6801, 0.8462], ["Ga", 0.7624, 0.9788, 0.552], ["O", 0.0648, 0.4493, 0.7315], ["Al", 0.114, 0.6376, 0.4777], ["Al", 0.6287, 0.1133, 0.4777], ["Al", 0.3348, 0.1423, 0.8776], ["O", 0.476, 0.2767, 0.9523], ["O", 0.2692, 0.1093, 0.8277], ["O", 0.7238, 0.1026, 0.5886], ["O", 0.4821, 0.4585, 0.4526], ["Al", 0.4215, 0.051, 0.7536], ["O", 0.9273, 0.0036, 0.6668], ["O", 0.7442, 0.0184, 0.4992], ["N", 0.7974, 0.0992, 0.7308], ["N", 0.7273, 0.2156, 0.8176], ["O", 0.6066, 0.4872, 0.5242], ["O", 0.7034, 0.2265, 0.4501], ["O", 0.1741, 0.9342, 0.5871], ["Al", 0.0613, 0.4244, 0.8407], ["O", 0.3102, 0.7101, 0.8975], ["O", 0.5418, 0.1012, 0.7832], ["N", 0.4625, 0.0958, 0.6141], ["O", 0.6288, 0.1281, 0.9861], ["O", 0.0219, 0.0717, 0.9016], ["O", 0.7392, 0.6885, 0.5226], ["N", 0.0587, 0.2206, 0.6849], ["N", 0.9542, 0.4987, 0.6463], ["N", 0.2111, 0.72, 0.7401], ["Al", 0.976, 0.3513, 0.7609], ["Al", 0.6674, 0.6894, 0.7324], ["O", 0.3338, 0.4567, 0.7454], ["Al", 0.0478, 0.9943, 0.5592], ["O", 0.1243, 0.6359, 0.9898], ["O", 0.7977, 0.3879, 0.5839], ["O", 0.2235, 0.6139, 0.5179], ["Ga", 0.0861, 0.7918, 0.7817], ["O", 0.5247, 0.7796, 0.7307], ["O", 0.1405, 0.6564, 0.5927], ["O", 0.0033, 0.8267, 0.9595], ["Ga", 0.9797, 0.0927, 0.7248], ["Ga", 0.1025, 0.6245, 0.6459], ["Ga", 0.9859, 0.9913, 0.947], ["N", 0.3989, 0.6264, 0.8088], ["O", 0.7755, 0.8303, 0.7213], ["O", 0.46, 0.3731, 0.8081], ["O", 0.5522, 0.2915, 0.7198], ["O", 0.3784, 0.873, 0.4186], ["O", 0.247, 0.9178, 0.5056], ["N", 0.152, 0.1085, 0.4281], ["Ga", 0.4364, 0.3292, 0.4834], ["Ga", 0.4412, 0.218, 0.562], ["O", 0.2897, 0.9474, 0.9618], ["O", 0.3149, 0.263, 0.4534], ["O", 0.3618, 0.975, 0.8813], ["Al", 0.7939, 0.497, 0.7839], ["Al", 0.126, 0.8192, 0.7005], ["Ga", 0.5513, 0.5276, 0.8121], ["Ga", 0.5273, 0.7494, 0.5659], ["Ga", 0.187, 0.1892, 0.7879], ["Al", 0.8639, 0.3677, 0.9272], ["O", 0.2891, 0.1523, 0.7443], ["O", 0.8204, 0.3775, 0.7418], ["O", 0.026, 0.1261, 0.594], ["O", 0.4565, 0.4484, 0.9015], ["Ga", 0.6121, 0.6243, 0.4886], ["N", 0.5822, 0.6005, 0.5919], ["Ga", 0.5029, 0.1865, 0.6685], ["Ga", 0.5583, 0.631, 0.6469], ["Ga", 0.2069, 0.5512, 0.7239], ["O", 0.35, 0.4904, 0.5973]]}, "structure_after_r2scan": {"lattice_angstrom": [[10.88, 0.0, 0.0], [0.0, 10.88, 0.0], [0.0, 0.0, 33.328]], "sites_fractional": [["Si", 0.0276, 0.0198, 0.4079], ["Si", 0.2442, 0.2204, 0.4119], ["Si", 0.9849, 0.4676, 0.4097], ["Si", 0.2718, 0.7683, 0.4078], ["Si", 0.4795, 0.9731, 0.4064], ["Si", 0.7665, 0.2746, 0.4106], ["Si", 0.5274, 0.5201, 0.4113], ["Si", 0.7279, 0.7326, 0.4114], ["Si", 0.1298, 0.3634, 0.3692], ["Si", 0.3788, 0.1221, 0.3662], ["Si", 0.1245, 0.8713, 0.3673], ["Si", 0.3779, 0.6198, 0.3694], ["Si", 0.6281, 0.3786, 0.368], ["Si", 0.8733, 0.125, 0.3707], ["Si", 0.6241, 0.8672, 0.3664], ["Si", 0.8763, 0.6221, 0.371], ["Si", 0.9993, 0.2468, 0.3277], ["Si", 0.2491, 0.9993, 0.3266], ["Si", 0.9972, 0.7467, 0.3278], ["Si", 0.2492, 0.4969, 0.3284], ["Si", 0.5023, 0.2519, 0.3273], ["Si", 0.7501, 0.9991, 0.3281], ["Si", 0.4969, 0.7459, 0.3265], ["Si", 0.7522, 0.5029, 0.3273], ["Si", 0.125, 0.125, 0.2856], ["Si", 0.375, 0.375, 0.2856], ["Si", 0.125, 0.625, 0.2856], ["Si", 0.375, 0.875, 0.2856], ["Si", 0.625, 0.125, 0.2856], ["Si", 0.875, 0.375, 0.2856], ["Si", 0.625, 0.625, 0.2856], ["Si", 0.875, 0.875, 0.2856], ["Si", 0.0, 0.0, 0.2448], ["Si", 0.25, 0.25, 0.2448], ["Si", 0.0, 0.5, 0.2448], ["Si", 0.25, 0.75, 0.2448], ["Si", 0.5, 0.0, 0.2448], ["Si", 0.75, 0.25, 0.2448], ["Si", 0.5, 0.5, 0.2448], ["Si", 0.75, 0.75, 0.2448], ["Si", 0.125, 0.375, 0.204], ["Si", 0.375, 0.125, 0.204], ["Si", 0.125, 0.875, 0.204], ["Si", 0.375, 0.625, 0.204], ["Si", 0.625, 0.375, 0.204], ["Si", 0.875, 0.125, 0.204], ["Si", 0.625, 0.875, 0.204], ["Si", 0.875, 0.625, 0.204], ["Si", 0.0, 0.25, 0.1632], ["Si", 0.25, 0.0, 0.1632], ["Si", 0.0, 0.75, 0.1632], ["Si", 0.25, 0.5, 0.1632], ["Si", 0.5, 0.25, 0.1632], ["Si", 0.75, 0.0, 0.1632], ["Si", 0.5, 0.75, 0.1632], ["Si", 0.75, 0.5, 0.1632], ["Si", 0.125, 0.125, 0.1224], ["Si", 0.375, 0.375, 0.1224], ["Si", 0.125, 0.625, 0.1224], ["Si", 0.375, 0.875, 0.1224], ["Si", 0.625, 0.125, 0.1224], ["Si", 0.875, 0.375, 0.1224], ["Si", 0.625, 0.625, 0.1224], ["Si", 0.875, 0.875, 0.1224], ["Si", 0.9968, 0.0024, 0.0822], ["Si", 0.2494, 0.253, 0.0804], ["Si", 0.9977, 0.5008, 0.0801], ["Si", 0.2534, 0.7503, 0.0832], ["Si", 0.497, 0.9998, 0.079], ["Si", 0.7455, 0.2558, 0.0824], ["Si", 0.4988, 0.4988, 0.0809], ["Si", 0.7484, 0.7554, 0.0804], ["Si", 0.1237, 0.3749, 0.0381], ["Si", 0.3687, 0.127, 0.0377], ["Si", 0.1305, 0.8788, 0.0449], ["Si", 0.3779, 0.6304, 0.0415], ["Si", 0.6255, 0.3769, 0.0385], ["Si", 0.8711, 0.1334, 0.0431], ["Si", 0.6261, 0.8787, 0.0363], ["Si", 0.88, 0.6375, 0.0398], ["Si", 0.017, 0.2211, 0.9994], ["Si", 0.2218, 0.0138, 0.9989], ["Si", 0.0291, 0.7494, 0.9999], ["Si", 0.2273, 0.5321, 0.0019], ["Si", 0.5202, 0.2276, 0.998], ["Si", 0.7376, 0.0311, 0.9992], ["Si", 0.5255, 0.7247, 0.9967], ["Si", 0.742, 0.5235, 0.0011], ["Ga", 0.849, 0.6117, 0.6758], ["O", 0.0589, 0.5111, 0.4486], ["O", 0.9842, 0.7116, 0.4953], ["O", 0.6565, 0.23, 0.6585], ["Al", 0.506, 0.8798, 0.6875], ["Ga", 0.7219, 0.0693, 0.7873], ["O", 0.4457, 0.0296, 0.7016], ["O", 0.5311, 0.3276, 0.59], ["O", 0.4772, 0.2079, 0.8717], ["O", 0.1584, 0.3432, 0.8062], ["O", 0.3556, 0.9146, 0.7789], ["N", 0.2941, 0.4884, 0.9593], ["Al", 0.3261, 0.3562, 0.9301], ["N", 0.0921, 0.0913, 0.9848], ["O", 0.7834, 0.6432, 0.7618], ["O", 0.5093, 0.196, 0.5108], ["O", 0.8771, 0.5988, 0.5707], ["N", 0.6915, 0.4787, 0.8285], ["Ga", 0.5853, 0.998, 0.6129], ["O", 0.4741, 0.7244, 0.5094], ["O", 0.616, 0.884, 0.5732], ["Al", 0.774, 0.9652, 0.6919], ["O", 0.1868, 0.0571, 0.6539], ["O", 0.6395, 0.9469, 0.663], ["Ga", 0.3593, 0.8541, 0.924], ["O", 0.3355, 0.2792, 0.6662], ["Al", 0.2188, 0.7864, 0.6023], ["N", 0.6276, 0.6271, 0.4318], ["N", 0.1633, 0.8125, 0.8277], ["O", 0.7646, 0.9146, 0.7994], ["Al", 0.1036, 0.2283, 0.5603], ["Ga", 0.7805, 0.3349, 0.8505], ["O", 0.456, 0.5021, 0.6742], ["O", 0.9826, 0.7121, 0.6836], ["Ga", 0.8533, 0.8067, 0.7702], ["O", 0.4647, 0.7801, 0.6491], ["Ga", 0.0395, 0.3909, 0.6771], ["Ga", 0.7095, 0.5481, 0.5614], ["N", 0.2266, 0.2486, 0.9045], ["N", 0.0704, 0.3893, 0.5695], ["N", 0.9494, 0.3474, 0.879], ["O", 0.258, 0.183, 0.5723], ["Ga", 0.2783, 0.0501, 0.6073], ["O", 0.9311, 0.4456, 0.8024], ["Al", 0.9299, 0.456, 0.591], ["O", 0.6844, 0.6293, 0.6805], ["Ga", 0.361, 0.7452, 0.7651], ["Al", 0.3274, 0.4381, 0.6481], ["O", 0.5317, 0.0295, 0.4468], ["O", 0.0617, 0.9507, 0.7272], ["Ga", 0.2146, 0.1819, 0.6918], ["Al", 0.0584, 0.2205, 0.9076], ["Al", 0.8827, 0.7168, 0.5341], ["O", 0.3464, 0.7828, 0.5702], ["Ga", 0.3961, 0.5972, 0.9303], ["O", 0.1849, 0.7844, 0.6542], ["N", 0.4683, 0.7454, 0.95], ["Ga", 0.8618, 0.9092, 0.4822], ["Ga", 0.1932, 0.5103, 0.5635], ["O", 0.223, 0.7194, 0.4514], ["Ga", 0.1519, 0.0322, 0.478], ["Al", 0.4732, 0.4416, 0.7254], ["O", 0.3689, 0.3777, 0.5336], ["O", 0.8106, 0.4731, 0.9617], ["O", 0.0101, 0.1934, 0.7687], ["Al", 0.4747, 0.4661, 0.5656], ["Al", 0.5496, 0.3155, 0.9062], ["O", 0.9687, 0.2741, 0.9542], ["Ga", 0.2749, 0.9363, 0.8306], ["Ga", 0.5439, 0.2321, 0.8186], ["O", 0.5729, 0.5435, 0.7511], ["O", 0.0763, 0.1106, 0.5219], ["O", 0.7101, 0.3187, 0.9052], ["Ga", 0.305, 0.765, 0.5107], ["Ga", 0.7048, 0.2523, 0.7169], ["O", 0.8755, 0.372, 0.4231], ["O", 0.8166, 0.9996, 0.9602], ["O", 0.993, 0.9665, 0.4541], ["O", 0.6301, 0.6171, 0.9894], ["O", 0.1683, 0.5321, 0.8416], ["Al", 0.0236, 0.0928, 0.6444], ["N", 0.1842, 0.4962, 0.6685], ["Ga", 0.6845, 0.2662, 0.6043], ["Ga", 0.2943, 0.4571, 0.8031], ["O", 0.7793, 0.8202, 0.4461], ["N", 0.8997, 0.894, 0.542], ["Ga", 0.2518, 0.6782, 0.847], ["Ga", 0.7491, 0.9776, 0.5522], ["O", 0.0485, 0.4474, 0.731], ["Al", 0.1088, 0.6317, 0.4773], ["Al", 0.6179, 0.12, 0.4779], ["Al", 0.324, 0.1397, 0.8776], ["O", 0.4692, 0.2735, 0.9526], ["O", 0.2553, 0.1071, 0.8273], ["O", 0.7072, 0.1019, 0.5883], ["O", 0.4724, 0.4632, 0.4528], ["Al", 0.4054, 0.0499, 0.7537], ["O", 0.9067, 0.0024, 0.6639], ["O", 0.7332, 0.0257, 0.4997], ["N", 0.7811, 0.0976, 0.7296], ["N", 0.7152, 0.2149, 0.8166], ["O", 0.5911, 0.4861, 0.5243], ["O", 0.695, 0.2308, 0.4501], ["O", 0.1603, 0.9314, 0.5868], ["Al", 0.0477, 0.4232, 0.8407], ["O", 0.3045, 0.7078, 0.8972], ["O", 0.5278, 0.1007, 0.7824], ["N", 0.4457, 0.0952, 0.6139], ["O", 0.6265, 0.1276, 0.9861], ["O", 0.0158, 0.0691, 0.9015], ["O", 0.7252, 0.6854, 0.5217], ["N", 0.0409, 0.2176, 0.6842], ["N", 0.938, 0.4973, 0.6457], ["N", 0.194, 0.7182, 0.7397], ["Al", 0.9615, 0.3499, 0.7611], ["Al", 0.6519, 0.6868, 0.7318], ["O", 0.3182, 0.456, 0.7446], ["Al", 0.0367, 0.9912, 0.5575], ["O", 0.1228, 0.6356, 0.9908], ["O", 0.7815, 0.3876, 0.5837], ["O", 0.2165, 0.6093, 0.5178], ["Ga", 0.074, 0.7853, 0.782], ["O", 0.5101, 0.7784, 0.7305], ["O", 0.1281, 0.6536, 0.5922], ["O", 0.0031, 0.8246, 0.9594], ["Ga", 0.962, 0.0936, 0.7242], ["Ga", 0.0867, 0.6219, 0.6451], ["Ga", 0.9824, 0.9891, 0.9475], ["N", 0.3841, 0.6241, 0.8083], ["O", 0.7625, 0.828, 0.72], ["O", 0.4458, 0.372, 0.8071], ["O", 0.5359, 0.2903, 0.7192], ["O", 0.3737, 0.8731, 0.4192], ["O", 0.2293, 0.9141, 0.5057], ["N", 0.1455, 0.1078, 0.427], ["Ga", 0.425, 0.3339, 0.4836], ["Ga", 0.4259, 0.2191, 0.5618], ["O", 0.2858, 0.9514, 0.9607], ["O", 0.3066, 0.2636, 0.4534], ["O", 0.3509, 0.9718, 0.8805], ["Al", 0.779, 0.495, 0.7832], ["Al", 0.1074, 0.8171, 0.6999], ["Ga", 0.5368, 0.5256, 0.8125], ["Ga", 0.5134, 0.7485, 0.5648], ["Ga", 0.1717, 0.1874, 0.788], ["Al", 0.8555, 0.3642, 0.9275], ["O", 0.2717, 0.1492, 0.7439], ["O", 0.8063, 0.3754, 0.7411], ["O", 0.0121, 0.1227, 0.5927], ["O", 0.4493, 0.4456, 0.9012], ["Ga", 0.5978, 0.6215, 0.4876], ["N", 0.5671, 0.601, 0.5916], ["Ga", 0.4856, 0.1855, 0.6684], ["Ga", 0.54, 0.6295, 0.6466], ["Ga", 0.1904, 0.5491, 0.7233], ["O", 0.3353, 0.4893, 0.5977]]}, "definitions": "The barrier for holes is the channel's valence edge less the insulator's, and that for electrons is the insulator's conduction edge less the channel's. By our own rule, the glass's valence edge passes over one filled level for every 20 anions, which in oxides usually puts it 0.2 to 0.7 eV under the highest, and with nitrogen can put it further. Its conduction edge passes over up to as many empty levels that are spread over fewer than ten atoms.", "notes_on_the_results": {"why_null": "Most of this design's stacks have no gap, so charge can cross their interfaces and pin the line-up. The mean barriers are left null, as are those of each stack with no gap."}, "run_times": ["r²SCAN and HSE06 on the channel's crystal in our DFT code (8 atoms): 26 s on 16 vCPUs (Intel Xeon).", "melt, quench and vibrations of the glass with PET-MAD, 6 runs (130 atoms): 3,123 to 5,122 s each on 4 vCPUs (AMD EPYC).", "r²SCAN relaxation of the glass in our DFT code, 6 runs (130 atoms): 196 to 687 s each on 16 vCPUs (AMD EPYC).", "levels of the glass in our DFT code, once with HSE06 and twice with dielectric-dependent PBE0, 6 runs (130 atoms): 336 to 909 s each on 16 vCPUs (AMD EPYC, Intel Xeon).", "melt and quench of the insulator on the channel with PET-MAD, 10 runs (244 atoms): 573 to 1,745 s each on 16 vCPUs (AMD EPYC, Intel Xeon).", "r²SCAN relaxation of the stack in our DFT code, 10 runs (244 atoms): 119 to 172 s each on 16 vCPUs (AMD EPYC, Intel Xeon)."]}